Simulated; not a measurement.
{"title": "Li dissolved in ZrSi₂", "series": ["Guests in ZrSi₂, between the sites", "Guests in ZrSi₂, on the Si site", "Guests in ZrSi₂, on the Zr site", "Li in silicides, between the sites", "Li in silicides, on a metal's site", "Li in silicides, on a non-metal's site"], "method": "Plane-wave PAW DFT in our DFT code, in a neutral periodic cell of the ideal crystal, of fixed size, at 0 K, with no zero-point energy or spin–orbit coupling. The learned potential PET-MAD-S 1.6 proposed starting structures, and gives none of the values. r²SCAN relaxed them with quicker settings: a 2×2×2 k-mesh, a smearing of 0.2 eV, coarser grids, larger cores for a host's late metals, and plane waves that fade out around 390 eV. r²SCAN's energies are single points at those structures, on a 5×5×5 mesh (interpolated from a coarser one) with that cutoff at 390 eV and a search for lower electronic and magnetic states, and are extrapolated from a smearing of 0.1 eV to none. PBEsol, RPBE and optB86b-vdW gave single points on the coarse mesh, with spin only where r²SCAN has moments and with those structures stretched to each one's own lattice, and take r²SCAN's correction for the mesh.", "definitions": "A solution energy is that of putting one guest atom in the crystal, and is positive where that costs energy. The guest comes from body-centred cubic Li. A removed host atom goes to a reservoir at either of two limits. Each is where the host meets that pure element (hexagonal close-packed Zr; diamond-cubic Si) or, if that comes first, where the other element's vacancies cost nothing. Each method has its own limits, which are named as in r²SCAN. These are outer bounds, which ignore antisites, the host's other compounds and any that the guest would form. A relaxation volume is by how much the defect would swell the crystal at a fixed shape (which the bulk modulus also assumes), from the cell's pressure. The strain energy is roughly what that swelling would take off the solution energy, and hasn't been taken off. A route's highest saddle includes the making of any vacancy, and so is its activation energy in equilibrium, along its easiest direction. Routes and sites that aren't listed aren't compared, and may be lower.", "known_errors": "These solution energies haven't been checked against measurements. Interstitials' barriers in compounds haven't been checked against measurements. In compounds, activation energies were on average 51% off the measured ones, and 9 of 10 were too high. That misses our mark for the values. In tests, a final mesh 1.6 times as dense moved 9 solution energies by 0.03 eV on average (0.9% of their size, and 0.06 eV at most). Cells of twice the size moved 15 solution energies by 0.05 eV on average (1.4% of their size, and 0.19 eV at most). VASP in our DFT code's place moved 9 solution energies by 0.01 eV on average (0.3% of their size, and 0.03 eV at most).", "host": {"name": "ZrSi₂", "structure": "ZrSi₂ type (C49)", "space_group": "Cmcm (63)", "r²SCAN lattice constants, Å": [3.688, 14.868, 3.666], "r²SCAN bulk modulus, GPa": 133, "supercell": "120 sites, at least 13.93 Å from their images", "formation energy, eV per atom": {"r²SCAN": -0.66, "PBEsol": -0.76, "RPBE": -0.63, "optB86b-vdW": -0.67}, "r²SCAN mean Bader charges, e": {"Zr": 1.44, "Si": -0.72}, "r²SCAN chemical potentials, in eV from the pure elements'": {"Zr-rich (where Si vacancies cost nothing)": {"Zr": -0.4, "Si": -0.79}, "Si-rich": {"Zr": -1.99, "Si": 0.0}}}, "sites": {"on the Zr site": {"solution energy, eV": {"against pure Zr": {"r²SCAN": 2.46, "PBEsol": 2.5, "RPBE": 2.29, "optB86b-vdW": 2.36}, "Zr-rich (where Si vacancies cost nothing)": {"r²SCAN": 2.05, "PBEsol": 2.5, "RPBE": 2.07, "optB86b-vdW": 2.36}, "Si-rich": {"r²SCAN": 0.47, "PBEsol": 0.22, "RPBE": 0.41, "optB86b-vdW": 0.35}}, "agreement": "r²SCAN, PBEsol, RPBE and optB86b-vdW put its value against pure Zr from 2.29 to 2.50 eV, a spread of 9% of r²SCAN's value.", "in r²SCAN": {"guest's nearest atoms' distances, Å": {"Si": [2.67, 2.67, 2.68, 2.68, 2.74, 2.75, 2.75, 2.75, 2.96, 2.96]}, "guest's Bader charge, e": 0.87, "guest's Bader volume, Å³": 3.3, "guest's moment, μB": 0.0, "relaxation volume, Å³": -2.7, "those distances in the perfect crystal, Å": {"Si": [2.72, 2.72, 2.72, 2.72, 2.82, 2.82, 2.82, 2.82, 2.98, 2.98]}, "guest's distance from the site, Å": 0.05, "largest move of a host atom, Å": 0.07, "strain energy of the fixed cell, eV": 0.0, "atoms around the guest (x y z from it, Å)": "Si 1.80 0.81 1.80; Si -1.80 0.82 1.80; Si -1.79 0.81 -1.82; Si 1.80 0.81 -1.82; Si 0.00 -2.06 1.80; Si 0.00 -2.06 -1.82; Si -1.82 -2.06 -0.01; Si 1.82 -2.06 -0.01; Si -1.83 2.33 -0.01; Si 1.83 2.33 -0.01"}}, "on the Si site": {"solution energy, eV": {"against pure Si": {"r²SCAN": 0.24, "PBEsol": 0.51, "RPBE": 0.32, "optB86b-vdW": 0.39}, "Zr-rich (where Si vacancies cost nothing)": {"r²SCAN": -0.55, "PBEsol": -0.63, "RPBE": -0.51, "optB86b-vdW": -0.62}, "Si-rich": {"r²SCAN": 0.24, "PBEsol": 0.51, "RPBE": 0.32, "optB86b-vdW": 0.39}}, "agreement": "r²SCAN, PBEsol, RPBE and optB86b-vdW put its value against pure Si from 0.24 to 0.51 eV, a spread of 112% of r²SCAN's value.", "in r²SCAN": {"guest's nearest atoms' distances, Å": {"Si": [2.52, 2.52, 2.98, 2.98, 2.99, 2.99], "Zr": [2.72, 2.72, 2.72, 2.72]}, "guest's Bader charge, e": 0.82, "guest's Bader volume, Å³": 3.1, "guest's moment, μB": 0.0, "relaxation volume, Å³": 0.0, "those distances in the perfect crystal, Å": {"Si": [2.39, 2.39], "Zr": [2.72, 2.72, 2.72, 2.72, 2.98, 2.98]}, "guest's distance from the site, Å": 0.53, "largest move of a host atom, Å": 0.25, "strain energy of the fixed cell, eV": 0.0, "atoms around the guest (x y z from it, Å)": "Si 0.00 1.84 1.72; Si 0.00 1.84 -1.72; Zr -1.90 -0.26 -1.92; Zr -1.90 -0.26 1.92; Zr 1.90 -0.26 -1.92; Zr 1.90 -0.26 1.92; Si 1.83 -2.36 0.00; Si -1.82 -2.36 0.00; Si 0.00 -2.37 1.83; Si 0.00 -2.37 -1.83; Zr 1.85 2.85 0.00; Zr -1.85 2.86 0.00", "each Wyckoff site's energy over the lowest, with the quicker settings, eV": [["4c", 0.0], ["4c", 0.09]]}}, "added, as an interstitial": {"solution energy, eV": {"r²SCAN": 0.85, "PBEsol": 0.9, "RPBE": 0.9, "optB86b-vdW": 0.86}, "agreement": "r²SCAN, PBEsol, RPBE and optB86b-vdW put it from 0.85 to 0.90 eV, a spread of 6% of r²SCAN's value.", "in r²SCAN": {"form": "The guest lies off the sites, 1.99 Å from the nearest.", "guest's nearest atoms' distances, Å": {"Si": [2.22, 2.25, 2.25, 2.26, 2.26], "Zr": [2.85, 2.86, 2.86, 2.86]}, "guest's Bader charge, e": 0.78, "guest's Bader volume, Å³": 2.5, "guest's moment, μB": 0.0, "relaxation volume, Å³": 9.7, "atoms around the guest (x y z from it, Å)": "Si 0.00 -2.22 0.00; Si 0.00 1.01 -2.01; Si 0.00 1.01 2.01; Si 2.02 1.02 0.00; Si -2.02 1.02 0.00; Zr 1.84 -1.18 -1.83; Zr 1.84 -1.18 1.83; Zr -1.84 -1.18 1.83; Zr -1.84 -1.18 -1.83; Zr 0.00 3.07 0.00", "strain energy of the fixed cell, eV": 0.02}}}, "compared": {"Zr-rich (where Si vacancies cost nothing)": {"lowest of these sites": {"r²SCAN": "Si site", "PBEsol": "Si site", "RPBE": "Si site", "optB86b-vdW": "Si site"}, "each route's highest saddle over the guest on its lowest site, eV": {"as an interstitial": {"r²SCAN": 3.4, "PBEsol": 3.56, "RPBE": 3.33, "optB86b-vdW": 3.55}, "by Si vacancies": {"r²SCAN": 1.44, "PBEsol": 1.37, "RPBE": 1.27, "optB86b-vdW": 1.25}}, "lowest of these routes": {"r²SCAN": "by Si vacancies", "PBEsol": "by Si vacancies", "RPBE": "by Si vacancies", "optB86b-vdW": "by Si vacancies"}}, "Si-rich": {"lowest of these sites": {"r²SCAN": "Si site", "PBEsol": "Zr site", "RPBE": "Si site", "optB86b-vdW": "Zr site"}, "each route's highest saddle over the guest on its lowest site, eV": {"as an interstitial": {"r²SCAN": 2.61, "PBEsol": 2.71, "RPBE": 2.5, "optB86b-vdW": 2.58}, "by Si vacancies": {"r²SCAN": 2.23, "PBEsol": 2.8, "RPBE": 2.1, "optB86b-vdW": 2.3}}, "lowest of these routes": {"r²SCAN": "by Si vacancies", "PBEsol": "as an interstitial", "RPBE": "by Si vacancies", "optB86b-vdW": "by Si vacancies"}}}, "run_times": ["r²SCAN relaxation of the perfect supercell, in our DFT code (120 atoms): 83 s on 16 vCPUs (AMD EPYC).", "r²SCAN single points at the full cutoff, on the fine mesh with a search for lower electronic states, and on the coarse mesh, in our DFT code, 8 runs (120 to 121 atoms): 26 to 36 s each on one H100.", "single points in PBEsol, RPBE, optB86b-vdW, in our DFT code, 4 runs (120 to 121 atoms): 9 to 28 s each on one H100.", "relaxations of a reference crystal or molecule in each functional, in our DFT code, 8 runs (2 to 8 atoms): 5 to 55 s each on 8 vCPUs (AMD EPYC).", "a search for single sites' forms with the learned potential PET-MAD-S 1.6, which only proposes structures, 2 runs (120 atoms): 155 to 257 s each on 4 vCPUs (AMD EPYC).", "r²SCAN relaxations of one site, in our DFT code, 2 runs (120 atoms): 71 to 278 s each on 8 vCPUs (AMD EPYC, Intel Xeon Platinum 8488C).", "a search for forms and paths with the learned potential PET-MAD-S 1.6, which only proposes structures, 2 runs (121 atoms): 1,064 to 1,483 s each on 8 vCPUs (AMD EPYC, Intel Xeon).", "a stretch of the search for the lowest path, which is many r²SCAN relaxations and elastic bands, in our DFT code (121 atoms): 206 s on one H100."]}